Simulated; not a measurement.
{"formula": "Ce2InBr8", "space_group": "C2/m", "property": "refractive index and optical absorption", "method": {"name": "r²SCAN+U by independent particles, moved to HSE06's gap, without excitons, local fields, phonons or spin–orbit coupling", "program": "dft", "known_error": "We have no test on magnets, and in our tests on 54 other crystals with direct gaps over 1.2 eV, it missed the refractive index measured below the gap by 3% on average."}, "notes": ["In a magnet one shift for all transitions is crude, and those within an ion's own shell, which colour many such crystals, are missing. r²SCAN+U misplaces the f levels of Ce, so the transitions from or to them are unreliable.", "Spin–orbit coupling, which is left out, splits a partly filled f shell, and may change the gap and this spectrum markedly.", "The onsets share the error of HSE06's gap. We have no test on such magnets, and in our tests on 44 magnetic insulators of 3d metals HSE06 missed the measured gap by 0.7 eV on average.", "The remaining notes are on the crystal's structure and ground state.", "In our tests on UO₂, CeO₂ and CeF₃, the gap in r²SCAN+U was about 1 to 3 eV too narrow (against the measured gaps in Chen and Kaltsoyannis, J. Phys. Chem. C 126, 11426, 2022; Lukens et al., Chemical Science, 2023; and Itoh et al., Journal of Luminescence, 2009).", "r²SCAN+U can choose the wrong magnetic order, or give one to a crystal that really has none."], "caution": "Some of these results are doubtful; see the notes after them.", "values": {"refractive_index_at_long_wavelengths": 2.47, "electronic_permittivity": 6.1, "refractive_index_at_589_nm": 2.02, "refractive_index_at_589_nm_by_polarisation": {"at 41° from c": 1.88, "along b": 1.99, "at 26° from a": 2.19}, "birefringence_at_long_wavelengths": 0.57, "birefringence_at_589_nm": 0.307, "abbe_number": null, "onset_of_direct_absorption_at_1_per_μm_eV": 0.89, "onset_above_band_gap_eV": 0.21, "onset_of_direct_absorption_at_10_per_μm_eV": 0.89, "direct_absorption_at_589_nm_per_μm": 0.12, "efficiency_of_an_ideal_solar_cell_0.5_μm_thick_by_direct_absorption_percent": 13.4}, "structure": {"cell": {"a": 12.231, "b": 9.201, "c": 6.958, "beta": 105.36}, "sites": [["Ce", "4i", 0.3187, 0, 0.5481], ["In", "2a", 0, 0, 0], ["Br", "4i", 0.1297, 0, 0.7292], ["Br", "4i", 0.4369, 0, 0.2292], ["Br", "8j", 0.1604, 0.2024, 0.2536]], "relaxed_in": "r²SCAN+U (U = 1 eV on Ce)", "starting_structure": "a calculated one from the Alexandria database"}, "ground_state": {"method": "r²SCAN+U", "program": "dft", "energy_above_hull_meV_per_atom": 105, "magnetic_order": "antiferromagnetic", "kind_of_order_is_decided_in_this_method": false}, "notes_on_the_results": {"notes": ["Every transition is moved up by 0.43 eV, which makes the least direct gap 0.89 eV, as in HSE06. The band gap in HSE06 is 0.68 eV, and without phonons nothing is absorbed between the two.", "The transition across r²SCAN+U's least direct gap is forbidden or nearly so: its Kane energy 2|p|²/m is under 0.01 eV. No transition at that point up to 3.0 eV higher has a mean Kane energy of 1 eV. But absorption is strong just above that gap, so the transition across the least direct gap doesn't describe the edge.", "Some polarisation reaches 1 per μm at 0.89 eV, and each has done so by 1.42 eV. But they don't all reach it at once until 2.33 eV.", "Up to 8 eV, the mean ε₂, smoothed by 0.1 eV, has peaks of 2.0 at 1.6 eV, 0.36 at 2.4 eV, 2.1 at 3.5 eV and 5.6 at 7.4 eV.", "Light of 589 nm lies above the direct gap, so the index there is the real part of a complex one, which we haven't tested and which can change fast with the wavelength. The mean index rises by 0.2514 from 656 to 486 nm, for an Abbe number of 4.1, which doesn't count, since the crystal absorbs at or near those wavelengths.", "Sunlight (AM1.5G) offers 61.1 mA/cm² above the band gap of 0.68 eV, of which a film 500 nm thick on a mirror, with no reflection at its front, absorbs 37.2 by direct transitions. With only the radiative loss of a perfect absorber with that gap, a film's efficiency would be 13.4%.", "The remaining notes are on the crystal's structure and ground state.", "The crystal's relaxation moved far from the starting structure.", "The magnetic order is undecided, since the states that were compared may fill their orbitals differently."]}, "run_times": {"this_property": ["HSE06 single point with band energies, 5 runs (22 atoms, 12 k-points, spin-polarised): from 18 min (bands at 6 k-points) to 25 min (bands at 9 k-points) on 32 vCPUs (Intel Xeon), summing to 1.7 h.", "PBEsol+U single point, 2 runs (22 atoms, 4 k-points, spin-polarised): 2.3 to 5.8 min each on 4 vCPUs (Intel Xeon).", "PBEsol+U search for the lowest filling of the orbitals (22 atoms, 4 k-points, spin-polarised, light settings): 3.9 min on 4 vCPUs (Intel Xeon).", "r²SCAN+U single point with independent-particle optics, 2 runs (22 atoms, 120 k-points, spin-polarised): 3.5 min (1 k-point for the optics, 78 empty bands) and 2.2 h (177 empty bands, k·p interpolation between the k-points) on 16 vCPUs.", "Together these used 93 vCPU-hours."]}}